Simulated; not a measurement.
{"property": "binding energies and charge levels of a defect pair", "host": "quartz-type GeO₂", "formula": "GeO2", "space_group": "P3_121", "defect": "Si on a site of Ge next to Si on a site of Ge", "symbol": "Si_Ge–Si_Ge", "method": "The defects' values and the gaps are calculated by DFT, and not measured. The main ones are the hybrid HSE06's, with PBE0's and r²SCAN's beside them where those were obtained. The program is the DFT code, a plane-wave PAW code, at 420 eV, with one mean-value k-point in each supercell. In every functional the cell is held at r²SCAN's lattice, and the host's sites and the distances between them are r²SCAN's. At each charge r²SCAN relaxed many starts in the small cell (sites, bonds made or broken, spins and random moves), and the best of those in the main cell. HSE06 then relaxed the best few at the charges that might be stable, with further starts where a carrier might settle on one atom. PBE0, whose gap is wider, relaxed HSE06's lowest states again. Charged cells have Kumagai and Oba's correction (Phys. Rev. B 89, 195205), by our own code, with the static permittivity. Band edges are the perfect crystal's in the same functional, a hybrid's from a coarse mesh plus r²SCAN's change to a fine one, and they aren't shifted to the measured gap. As a check of the size, r²SCAN's lowest structures were relaxed again in the large cell. There is no spin–orbit coupling, dispersion term or vibrational energy. Each run's spin is collinear and fixed. Open shells with no net spin were tried only on dangling bonds in a covalent crystal, or where some moments had turned over by themselves. Holes on separate anions were mostly tried only with parallel spins, so their net spin is undecided.", "known_error": "Against 60 measured levels of pairs, most of them in Si and none a deep one in an oxide, this method's HSE06 missed by 0.09 eV on average and by at most 0.42, so close levels or spins may be in the wrong order, and 14 of the 60 came out metastable or at or beyond a band's edge. Against 18 measured binding energies HSE06 missed by 0.21 eV on average and by at most 0.74, nearly always binding too strongly. Other functionals' values weren't checked against measurements. Levels in wide-gap oxides and nitrides are probably less sure, since they move with the share of exact exchange. The large cell moved about 95% of r²SCAN's levels and bindings by 0.09 eV or less, though it tends to move a layered host's further. Searching 61 defects again, with three times the random moves, found a lower state in HSE06 for 5 of them, by 0.2 to 0.5 eV, and at 7 of 183 stable charges.", "definitions": "The two parts are nearest neighbours of their kinds of site, and an interstitial lies beside its partner or on an atom beside it. A binding energy is the separate parts' energy less the pair's, so it's positive where they attract. At a fixed charge the parts share it in the cheapest way that their counted states allow, which may leave a hole (h⁺) or an electron (e⁻) to the crystal. At a given Fermi level each has its own stable charge, and electrons come and go at that level. A neutral defect is the lowest of its neutral state and its charged ones with their carriers given to the crystal, at the band's edge or self-trapped. Each charge has the lowest sites, shape and spin that were found for it, so a level may join states on unlike sites. Levels are thermodynamic. Stable charges, structures and unlabelled values are HSE06's. A level at or just beyond an edge is of a localised state, and may lie inside the real gap, above all where HSE06's is too narrow. Another functional's values are for the same charges, from its own valence band, and may lie outside its own gap. They're left out where no such state was obtained in it, or its lowest isn't counted. A state isn't counted if a carrier has over 30% of its weight spread on the far half of the atoms, so shallow, hydrogen-like levels are missing, and such a donor or acceptor shows as charged across the gap. Nor is one in which the host breaks down at an extreme charge, by joining its anions with more holes than the parts bring or by further atoms leaving their sites, though most that have a milder charge's shape do count, as do most pairs with v_O at +2. Such states weren't searched in full. A state's energy is its cell's less the perfect cell's, with its electrons exchanged at the valence band's top and no reservoir for its atoms. Its nearest atoms are in Å from its middle. An atom's moment is the spin in its share of the cell, which can be a neighbour's dangling bond's. A small v is a vacancy.", "band_gap_eV": {"HSE06": 5.47, "PBE0": 6.21, "r2SCAN": 4.22}, "binding_energies": {"at_fixed_charge": [{"reaction": "Si_Ge(0) + Si_Ge(0) → Si_Ge–Si_Ge(0)", "binding_eV": {"HSE06": 0.0, "PBE0": 0.0, "r2SCAN": 0.01, "r2SCAN_in_the_large_cell": 0.01}}], "by_fermi_level_in_HSE06": [{"fermi_level": "the host's own trapped hole's", "reaction": "Si_Ge(0) + Si_Ge(0) → Si_Ge–Si_Ge(0)", "binding_eV": {"HSE06": 0.0}}, {"fermi_level": "mid-gap", "reaction": "Si_Ge(0) + Si_Ge(0) → Si_Ge–Si_Ge(0)", "binding_eV": {"HSE06": 0.0}}, {"fermi_level": "the conduction band's bottom", "reaction": "Si_Ge(0) + Si_Ge(0) → Si_Ge–Si_Ge(0)", "binding_eV": {"HSE06": 0.0}}], "between_neutral_defects_in_HSE06": {"binding_eV": {"HSE06": 0.0}, "with_their_carriers_in_the_crystal": []}}, "stable_charges_in_HSE06": [0], "charge_transition_levels": [], "parts_alone": {"Si_Ge": {"stable_charges_in_HSE06": [0], "charge_transition_levels": []}}, "states": [{"method": "HSE06", "charge": 0, "stable_for_fermi_levels_eV": [0.0, 5.47], "net_spin_μB": 0, "structure": "One Si lies on a 4-fold site of Ge, with 4 O at 1.62 to 1.63 Å. One Si lies on a 4-fold site of Ge, with 4 O at 1.62 Å. Those two atoms are 3.05 Å apart.", "energy_eV": {"HSE06": 7311.833}, "of_which_Kumagai_Oba_correction_eV": 0, "nearest_atoms": ["Si 1.21 0.18 0.91", "Si -1.21 -0.18 -0.91", "O 2.72 0.38 0.38", "O 0.29 -0.35 -0.32", "O 0.68 1.60 1.47", "O -2.09 0.41 0.31", "O -1.75 -1.61 -1.45", "O -1.26 0.82 -2.19", "O 1.15 -0.86 2.16"]}], "search": {"charges_tried": [-2, -1, 0, 1], "r2SCAN_relaxations_in_the_small_cell": 140, "r2SCAN_relaxations_in_the_main_cell": 6, "HSE06_relaxations": 5}, "host_crystal": {"lattice": "relaxed in r²SCAN", "primitive_cell_Å": ["4.9865 0.0000 0.0000", "-2.4932 4.3184 0.0000", "0.0000 0.0000 5.6772"], "atoms_Å": ["Ge 2.2495 0.0000 1.8924", "Ge -1.1247 1.9481 3.7848", "Ge 1.3685 2.3703 0.0000", "O -1.2737 3.0090 2.4028", "O 0.5242 1.7109 4.2952", "O 0.7495 3.9169 0.5104", "O 3.2427 0.4015 3.2744", "O 1.2196 1.3094 1.3820", "O 3.0174 2.6075 5.1668"], "static_permittivity_in_r2SCAN_xx_yy_zz": [5.9, 5.9, 6.0], "supercells": {"small": {"atoms": 72, "nearest_image_Å": 10.3}, "main": {"atoms": 126, "nearest_image_Å": 12.4, "matrix": [[0, 1, -2], [2, -1, 0], [-3, -2, 0]], "k_point": [0.23, 0.353, -0.208]}, "large": {"atoms": 270, "nearest_image_Å": 16}}}, "notes_on_the_results": {"notes_with_values_in_HSE06_unless_they_name_another_method": ["In HSE06 the host traps a hole by itself, 0.03 eV from the band's edge, so a further one that a defect holds no more than 0.05 eV deeper isn't counted."]}, "run_times": ["search of many r²SCAN relaxations, four at a time, in the small cell, 5 runs (72 atoms): 571 to 1,246 s each on 16 vCPUs (AMD EPYC).", "r²SCAN relaxation, in the main cell, 7 runs: 32 to 203 s each on 8 vCPUs (AMD EPYC).", "HSE06 band edges, in the primitive cell (9 atoms): 16 s on 32 vCPUs (AMD EPYC).", "r²SCAN band edges, in the primitive cell, 2 runs (9 atoms): 5 to 15 s each on 32 vCPUs (AMD EPYC).", "HSE06 relaxation, in the main cell, 6 runs: 5 to 18 s each on one H100.", "r²SCAN relaxation, in the large cell, 2 runs: 4 to 5 s each on one H100.", "PBE0 relaxation, in the main cell, 3 runs: 5 to 12 s each on one H100.", "PBE0 band edges, in the primitive cell (9 atoms): 15 s on 32 vCPUs (AMD EPYC)."]}